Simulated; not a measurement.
{"guest": "Zn", "face": "RuAl(110)", "about": "Zn in place of Al, from the face inwards. That bears on whether it gathers at the face of a growing film of RuAl, or is buried in it. The face was cut from the crystal with a = 2.99 Å, with Al and Ru outermost. In r²SCAN+rVV10 a thinner clean slab has a lower magnetic state, which isn't used.", "method": "Plane-wave PAW DFT in VASP 6.6.1, with its usual datasets at 450 eV. rev-vdW-DF2 made the structures, from the proposals of the learned potential PET-MAD. RPBE, BEEF-vdW and r²SCAN+rVV10 are single points on those, with all lengths scaled to each one's own lattice. The face is an ideal one, in a small cell with no other defect, and energies are electronic unless they say otherwise. The slab is Al36Ru36, 10.6 Å thick with its lowest 24 atoms held, in a cell of 0.76 nm² by 24.1 Å. Its k-mesh is 3×3 for structures and 4×4 shifted for energies, which are extrapolated from a Gaussian smearing of 0.2 eV, and have a dipole correction. The slab's runs have no spin, and each state was tested for a magnet from one start in rev-vdW-DF2. Against rev-vdW-DF2's, lengths are +1.0% in RPBE, +0.6% in BEEF-vdW, -0.4% in r²SCAN+rVV10. The guest is counted from solid Zn, and the atom that it replaces from solid Al, which needn't be in equilibrium with this compound.", "search": "One Al atom was replaced in each of 3 of its planes. At each site, PET-MAD relaxed 32 starts up to 1.5 Å off the site, and DFT the lowest one or two that stayed within 2.4 Å of it and left the other atoms on theirs. Any structure in which whole planes of the film had slid was set aside, even if lower, since these values are for the unfaulted film. The guest may be lower between the atoms, on top of the face, or where a neighbour has filled the site, none of which is sought here, and nor is any barrier.", "known_errors": ["Our check against measurements, mostly quoted ones, had only lone atoms in pure metals, with no halogen and only two on a lattice site. It added the interstitials' zero-point energies. For the deepest H's energy against the enthalpy of solution in the bulk, in 14 cases (H), rev-vdW-DF2 was off by a mean 0.11 eV (24% of their mean size), and by 21% in the changes between them, which met our mark. The first figure is 42% in RPBE, 52% in BEEF-vdW and 23% in r²SCAN+rVV10. For the face's state against the deepest, beside the enthalpy of segregation, in 15 cases (C, S, Si and H), rev-vdW-DF2 was off by a mean 0.29 eV (23% of their mean size), and by 56% in the changes between them, which missed our mark. The first figure is 25% in RPBE, 25% in BEEF-vdW and 30% in r²SCAN+rVV10. Those on a lattice site were off by 0.70 eV (50%) and 0.75 eV (79%), against measurements that we had marked beforehand as weak.", "In random samples, the differences between a case's states and tops moved by a mean 0.01 eV (1% of their mean size) and at most 0.10 eV, in 174 cases, with two more k-points each way in rev-vdW-DF2. Lone atoms' formation energies then moved by a mean 0.01 eV (1% of their mean size) and at most 0.14 eV, in 171 cases. The Bader charges' grid wasn't tested.", "Our DFT code, a second code with its own datasets, differed on the energies between states and tops by a mean 0.02 eV (1% of their mean size) and at most 0.14 eV, in 122 cases, and in r²SCAN+rVV10 by a mean 0.02 eV (1% of their mean size) and at most 0.15 eV, in 122 cases. It didn't repeat the formation energies.", "On lattice sites, a larger slab moved those differences in rev-vdW-DF2 by a mean 0.11 eV (13% of their mean size) and at most 0.53 eV, in 18 cases, and the formation energies by a mean 0.09 eV (5% of their mean size) and at most 0.59 eV, in 20 cases.", "Between the atoms, a larger slab moved those differences in rev-vdW-DF2 by a mean 0.08 eV (4% of their mean size) and at most 0.37 eV, in 9 cases, and the formation energies by a mean 0.05 eV (4% of their mean size) and at most 0.20 eV, in 9 cases.", "With three times the starts, on the same potential, 1 of 119 states and 1 of 15 tops were new or over 0.05 eV lower."], "sites": [{"site_under_the_outermost_atoms_Å": 0.0, "the_guest_lies": "in the site", "formation_energy_eV": {"rev-vdW-DF2": 1.16, "RPBE": 1.13, "BEEF-vdW": 1.1, "r²SCAN+rVV10": 1.29, "range": "0.19 eV, 16% of their mean size", "signs": "agree"}, "energy_over_that_at_4.2_Å_eV": {"rev-vdW-DF2": -0.47, "RPBE": -0.52, "BEEF-vdW": -0.57, "r²SCAN+rVV10": -0.43, "range": "0.14 eV, 28% of their mean size", "signs": "agree"}, "in_rev-vdW-DF2": {"move_off_the_site_Å": 0.14, "height_over_the_clean_face's_outermost_atoms_Å": 0.14, "nearest_neighbours_Å": {"Ru": [2.61, 2.61, 2.61, 2.61, 2.68, 2.69], "Al": [2.98, 2.99, 3.11, 3.11]}, "bader_charge_e": 0.17, "largest_move_of_a_film_atom_Å": 0.03, "it_and_its_neighbours_Å": "Zn 0.00 0.00 0.14; Ru 2.51 -0.69 -0.05; Ru -2.51 0.69 -0.05; Ru 1.52 2.12 -0.04; Ru -1.52 -2.12 -0.04; Ru -0.50 1.40 -2.09; Ru 0.50 -1.40 -2.09; Al -0.99 2.81 0.01; Al 0.99 -2.81 0.01; Al 1.99 0.71 -2.14; Al -2.00 -0.71 -2.14"}}, {"site_under_the_outermost_atoms_Å": 2.1, "the_guest_lies": "in the site", "formation_energy_eV": {"rev-vdW-DF2": 1.63, "RPBE": 1.66, "BEEF-vdW": 1.66, "r²SCAN+rVV10": 1.74, "range": "0.11 eV, 7% of their mean size", "signs": "agree"}, "energy_over_that_at_4.2_Å_eV": {"rev-vdW-DF2": 0.0, "RPBE": 0.0, "BEEF-vdW": 0.0, "r²SCAN+rVV10": 0.01, "range": "0.01 eV, of values near zero", "signs": "too near zero to tell"}, "in_rev-vdW-DF2": {"move_off_the_site_Å": 0.01, "height_over_the_clean_face's_outermost_atoms_Å": -2.11, "nearest_neighbours_Å": {"Ru": [2.59, 2.59, 2.59, 2.59, 2.6, 2.6, 2.6, 2.6], "Al": [2.97, 2.98, 2.98, 2.98, 3.0, 3.0]}, "bader_charge_e": 0.26, "largest_move_of_a_film_atom_Å": 0.04, "it_and_its_neighbours_Å": "Zn 0.00 0.00 -2.11; Ru -0.51 1.45 -0.02; Ru 0.51 -1.45 -0.02; Ru 0.50 -1.41 -4.23; Ru -0.50 1.41 -4.23; Ru 1.49 2.13 -2.10; Ru -1.49 -2.13 -2.10; Ru -2.50 0.71 -2.11; Ru 2.50 -0.71 -2.11; Al -1.98 -0.69 0.00; Al 1.98 0.69 0.00; Al -2.00 -0.71 -4.21; Al 2.00 0.71 -4.21; Al 1.00 -2.83 -2.13; Al -1.00 2.83 -2.13"}}, {"site_under_the_outermost_atoms_Å": 4.2, "the_guest_lies": "in the site", "formation_energy_eV": {"rev-vdW-DF2": 1.63, "RPBE": 1.65, "BEEF-vdW": 1.66, "r²SCAN+rVV10": 1.73, "range": "0.10 eV, 6% of their mean size", "signs": "agree"}, "in_rev-vdW-DF2": {"move_off_the_site_Å": 0.0, "height_over_the_clean_face's_outermost_atoms_Å": -4.21, "nearest_neighbours_Å": {"Ru": [2.59, 2.59, 2.59, 2.59, 2.59, 2.6, 2.6, 2.6], "Al": [2.98, 2.98, 2.99, 2.99, 3.0, 3.0]}, "bader_charge_e": 0.25, "largest_move_of_a_film_atom_Å": 0.02, "it_and_its_neighbours_Å": "Zn 0.00 0.00 -4.21; Ru -1.50 -2.12 -4.22; Ru -2.50 0.70 -4.22; Ru 2.49 -0.70 -4.22; Ru 1.50 2.12 -4.22; Ru 0.50 -1.42 -2.10; Ru -0.50 1.41 -2.10; Ru -0.50 1.41 -6.34; Ru 0.50 -1.41 -6.34; Al 1.99 0.71 -2.11; Al -1.99 -0.71 -2.11; Al -1.00 2.82 -4.21; Al 1.00 -2.82 -4.21; Al -2.00 -0.71 -6.34; Al 2.00 0.71 -6.34"}}], "run_times": ["rev-vdW-DF2 single points on a crystal at several volumes in VASP, 3 runs (1 to 2 atoms): 364 to 471 s each on 16 vCPUs (AMD EPYC).", "RPBE single points on a crystal at several volumes in VASP, 3 runs (1 to 2 atoms): 19 to 47 s each on 16 vCPUs (AMD EPYC).", "BEEF-vdW single points on a crystal at several volumes in VASP, 3 runs (1 to 2 atoms): 263 to 378 s each on 16 vCPUs (AMD EPYC, Intel Xeon).", "r²SCAN+rVV10 single points on a crystal at several volumes in VASP, 3 runs (1 to 2 atoms): 96 to 166 s each on 16 vCPUs (AMD EPYC).", "a search with the learned potential PET-MAD, 4 runs (72 atoms): 36 to 62 s each on 16 vCPUs (AMD EPYC).", "rev-vdW-DF2 relaxation of a slab in VASP, with the learned potential PET-MAD choosing the steps, 5 runs (72 atoms): 567 to 992 s each on 16 vCPUs (AMD EPYC, Intel Xeon).", "rev-vdW-DF2 single point on a slab in VASP, with Bader's charges by critic2, 4 runs (72 atoms): 677 to 974 s each on 16 vCPUs (AMD EPYC, Intel Xeon).", "RPBE, BEEF-vdW and r²SCAN+rVV10 single points on a slab in VASP, 4 runs (72 atoms): 3,364 to 3,970 s each on 16 vCPUs (AMD EPYC, Intel Xeon).", "rev-vdW-DF2 test for spin in VASP, 4 runs (72 atoms): 2,078 to 2,730 s each on 16 vCPUs (AMD EPYC, Intel Xeon)."]}